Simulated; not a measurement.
{"formula": "Bi2MgO6", "space_group": "P4_2/mnm", "property": "point defect", "of": {"defect": "O vacancy", "site": ["O", "4f", 0.3035, 0.3035, 0]}, "method": {"name": "r²SCAN supercell at one k-point, searched from several starting structures in PBEsol, corrected for its size, and set against HSE06's band edges", "program": "VASP 6.6.1, with our DFT code for the band edges and the permittivity, and pydefect 0.10.1 for the correction", "known_error": "Seven anion vacancies' levels were 0.6 eV from measured ones on average; formation energies were 0.5 eV off for Schottky and Frenkel pairs, nearly all in halides, and a like calculation of neutral oxygen vacancies was 0.8 eV off."}, "notes": ["The values leave out spin–orbit coupling.", "The remaining notes are on the crystal's structure and ground state.", "The ground state's two gaps alone don't show whether spin–orbit coupling has inverted the bands."], "caution": "Some of these results are doubtful; see the notes after them.", "values": {"host_band_gap_eV": 1.04, "stable_charges": [2, 1], "further_charges_may_be_stable": true, "transition_levels": [{"charges": "+2/+1", "above_valence_band_eV": null, "below_conduction_band_eV": null}], "formation_energy_with_fermi_level_at_valence_band_top_eV": {"+2": -1.02, "+1": null}, "formation_energy_with_fermi_level_in_mid_gap_eV": 0.01, "growth_for_these_energies": {"chemical_potentials_from_elements_at_0_K_eV": {"O": 0.0}, "in_equilibrium_with": ["the phases into which the crystal would decompose, in its place", "solid BiO₂ from the Materials Project", "solid Bi₂Mg₄O₉ from Alexandria"]}}, "structure": {"cell": {"a": 4.843, "c": 9.762}, "sites": [["Bi", "4e", 0, 0, 0.333], ["Mg", "2a", 0, 0, 0], ["O", "4f", 0.3035, 0.3035, 0], ["O", "8j", 0.3075, 0.3075, 0.3344]], "relaxed_in": "r²SCAN", "starting_structure": "a calculated one from the Materials Project"}, "ground_state": {"method": "r²SCAN", "program": "our DFT code", "energy_above_hull_meV_per_atom": 14, "magnetic_order": "none"}, "notes_on_the_results": {"notes": ["Charges from +2 to 0 were calculated, in a supercell of 72 atoms whose images lie 9.7 Å apart. There, at one mean-value k-point, away from Γ, VASP relaxed six defect structures with PBEsol, and then, with r²SCAN, the best at each charge that the defect held. A relaxation stops, often at its first step in the second functional, once it is predicted to gain under 4 meV more in the first or 8 meV in the second, and that gain is counted. One that runs out of steps may have up to 50 meV left. The size correction (after Kumagai and Oba) uses a static permittivity of 12.0 to 16.0 by axis, from our DFT code's perturbation theory with r²SCAN. That functional gives this crystal a direct gap of only 0.10 eV, so the permittivity is a rough one, from a coarse k-mesh that avoids the points of high symmetry. Of two sites it is on the one that is lowest at a charge of +2, by 0.01 eV in PBEsol. Its other charges were started only there, and on another site its levels may differ.", "Aligned by the mean electrostatic potential, HSE06's valence-band top lies 0.90 eV below r²SCAN's, and its conduction-band bottom 0.11 eV above r²SCAN's, whose gap is 0.03 eV with the supercell's settings. Since its bands meet or nearly do, r²SCAN's edges needn't be the same states as HSE06's, so whatever rests on them is rough. Unless it is said below, a deep level stays put while those edges move, so its depth changes by that edge's shift.", "The level (+2/+1) isn't settled: at a charge of +1, not every starting structure settled in the search for a distortion that traps its electron. It isn't known whether the defect can turn negative.", "At a charge of +2, its nearest Mg (at first 2.08 Å away) moves about 0.2 Å outwards, and its 2 nearest Bi (at first 2.11 Å away) move about 0.25 Å outwards.", "By these energies the crystal can't form from O₂ at 1000 K and 1 bar (−1.10 eV for O), so, of the growths that its competing phases allow, the one that needs the least of that gas is taken, whether or not it is the best. These energies put the crystal 11 meV per atom above its competing phases of other formulas, which is within the functional's error, so it is taken as level with them, which narrows the chemical potentials' range or fixes them.", "These further numbers aren't settled. By r²SCAN's own states, at +2, +1 and 0, (+2/+1) lies 0.27 eV inside the conduction band, and (+1/0) lies 0.46 eV inside the conduction band. A carrier in a wide orbital is counted from its band edge there, and moves with it from r²SCAN to HSE06. The energy of so spread an electron depends on the cell. At its one k-point, the perfect crystal's lowest empty level lies 0.85 eV above the conduction-band bottom.", "Whether a charge more negative than +1 is stable isn't known, since that turns on an energy that this method can't give.", "These numbers aren't settled, and are only for information. With the Fermi level at the valence-band top, the formation energy came out at −0.03 eV or less at a charge of +1 and 0.99 eV or less at 0. A bound isn't a run's energy, but that of the next charge with a weakly bound carrier added.", "With the Fermi level less than 0.51 eV above the valence-band top its energy is below zero, so it would form until it had pushed the Fermi level back.", "The remaining notes are on the crystal's structure and ground state.", "In r²SCAN, a gap as narrow as this crystal's is often half the real one, or less."]}, "run_times": {"this_property": ["Our DFT code, HSE06 single point (18 atoms, 64 k-points): 32 s on 16 vCPUs (AMD EPYC).", "Our DFT code, r²SCAN single point with band energies (18 atoms, 72 k-points, bands at 4 k-points): 19 s on 4 vCPUs (Intel Xeon).", "Our DFT code, r²SCAN DFPT permittivity and Born charges with their ground state (18 atoms, 75 k-points): 2.5 min on 16 vCPUs (AMD EPYC).", "Our DFT code, r²SCAN DFPT Γ-point phonons with their ground state (18 atoms, 75 k-points): 15 min on 16 vCPUs (AMD EPYC).", "pydefect, finite-size charge corrections, 6 runs: 2 to 3 s each on 4 vCPUs (AMD EPYC), summing to 14 s.", "Its runs, timed or not, include those on the perfect crystal, and any on an element, but not those behind its hull of competing phases."]}}